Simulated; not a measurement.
{"formula": "Sr3Mn2RhO9", "space_group": "P-3m1", "property": "phonon spectrum", "method": {"name": "harmonic phonons by finite displacements in r²SCAN+U", "program": "Our DFT code for the forces and phonopy 4.13 for the interpolation, with our own scripts for the force constants and sums", "known_error": "In our tests of r²SCAN, 11 of 136 crystals with a measured structure had an imaginary mode, and in 7 crystals whose lowest mode was at 20i to 73i cm⁻¹, VASP's lay within 9 cm⁻¹ of it."}, "notes": ["The force constants are from frozen waves at 4 distinct wavevectors, on a superlattice that is at least 10 Å across.", "The electrons are smeared by 0.15 eV, which weakens any anomaly that comes from the Fermi surface.", "The zone's boundary is listed only where a wave doubles the cell.", "r²SCAN can invent an imaginary mode in a magnetic metal: in our test it gave a stable ferromagnet (hcp Co) a large one, in two programs.", "The k-points can move a metal's low modes far: in our tests a denser mesh raised one by half in one metal, and made a large imaginary one real in another.", "The dispersion's lines are in the reciprocal axes of the conventional cell, and run from Γ up to the wave that doubles the primitive cell. A point with * is interpolated, which is least sure for the lowest branches, and can make a real mode imaginary.", "A negative frequency is an imaginary one.", "The remaining notes are on the crystal's structure and ground state.", "r²SCAN+U can choose the wrong magnetic order, or give one to a crystal that really has none."], "caution": "Some of these results are doubtful; see the notes after them.", "values": {"has_imaginary_modes": true, "most_imaginary_frequency_cm-1": -114, "most_imaginary_at": "A", "highest_frequency_cm-1": 719, "optical_frequencies_at_gamma_cm-1": [82, 83, 96, 96, 98, 98, 130, 131, 139, 139, 139, 139, 155, 156, 156, 231, 231, 233, 233, 234, 237, 306, 315, 315, 330, 330, 335, 356, 356, 366, 366, 390, 402, 523, 523, 538, 561, 561, 576, 576, 641, 696], "frequencies_at_zone_boundary_cm-1": {"A": [-114, -114, -109, 88, 88, 93, 93, 120, 125, 145, 146, 146, 162, 162, 175, 175, 179, 192, 206, 209, 247, 247, 253, 253, 268, 268, 284, 290, 290, 321, 369, 374, 374, 378, 380, 380, 464, 504, 504, 508, 517, 517, 584, 584, 717], "M": [-88, 108, 108, 110, 112, 114, 124, 132, 132, 133, 160, 171, 172, 173, 173, 178, 199, 216, 225, 239, 255, 260, 260, 262, 264, 274, 288, 297, 300, 300, 322, 363, 377, 382, 385, 409, 450, 487, 488, 500, 508, 520, 547, 604, 676], "L": [75, 91, 115, 115, 118, 119, 120, 129, 132, 133, 149, 158, 162, 162, 171, 175, 177, 225, 232, 248, 249, 253, 261, 267, 272, 278, 297, 301, 301, 315, 332, 339, 340, 385, 404, 410, 450, 491, 509, 512, 521, 557, 570, 637, 653]}, "dispersion_cm-1": {"(ζ, 0, 0)": {"ζ = 0": [0, 0, 0, 82, 83, 96, 96, 98, 98, 130, 131, 139, 139, 139, 139, 155, 156, 156, 231, 231, 233, 233, 234, 237, 306, 315, 315, 330, 330, 335, 356, 356, 366, 366, 390, 402, 523, 523, 538, 561, 561, 576, 576, 641, 696], "ζ = 1/4*": [-64, 65, 69, 104, 104, 117, 121, 133, 134, 134, 136, 137, 155, 158, 162, 166, 177, 180, 217, 228, 239, 245, 252, 261, 272, 288, 290, 316, 316, 335, 345, 345, 370, 378, 400, 409, 499, 508, 511, 517, 527, 553, 560, 623, 692], "ζ = 1/2": [-88, 108, 108, 110, 112, 114, 124, 132, 132, 133, 160, 171, 172, 173, 173, 178, 199, 216, 225, 239, 255, 260, 260, 262, 264, 274, 288, 297, 300, 300, 322, 363, 377, 382, 385, 409, 450, 487, 488, 500, 508, 520, 547, 604, 676]}, "(ζ, ζ, 0)": {"ζ = 0": [0, 0, 0, 82, 83, 96, 96, 98, 98, 130, 131, 139, 139, 139, 139, 155, 156, 156, 231, 231, 233, 233, 234, 237, 306, 315, 315, 330, 330, 335, 356, 356, 366, 366, 390, 402, 523, 523, 538, 561, 561, 576, 576, 641, 696], "ζ = 1/3*": [80, 80, 92, 112, 112, 114, 126, 126, 133, 133, 133, 136, 183, 183, 201, 219, 219, 238, 238, 239, 246, 248, 250, 250, 257, 267, 267, 320, 324, 324, 338, 347, 347, 383, 383, 389, 478, 478, 479, 479, 483, 543, 570, 614, 614], "ζ = 1/2": [-88, 108, 108, 110, 112, 114, 124, 132, 132, 133, 160, 171, 172, 173, 173, 178, 199, 216, 225, 239, 255, 260, 260, 262, 264, 274, 288, 297, 300, 300, 322, 363, 377, 382, 385, 409, 450, 487, 488, 500, 508, 520, 547, 604, 676]}, "(0, 0, ζ)": {"ζ = 0": [0, 0, 0, 82, 83, 96, 96, 98, 98, 130, 131, 139, 139, 139, 139, 155, 156, 156, 231, 231, 233, 233, 234, 237, 306, 315, 315, 330, 330, 335, 356, 356, 366, 366, 390, 402, 523, 523, 538, 561, 561, 576, 576, 641, 696], "ζ = 1/4*": [-82, -77, -77, 49, 49, 78, 115, 115, 125, 140, 144, 144, 154, 156, 156, 157, 164, 164, 225, 234, 234, 244, 244, 248, 271, 286, 286, 318, 318, 353, 364, 364, 376, 376, 376, 392, 501, 514, 514, 535, 535, 557, 584, 584, 718], "ζ = 1/2": [-114, -114, -109, 88, 88, 93, 93, 120, 125, 145, 146, 146, 162, 162, 175, 175, 179, 192, 206, 209, 247, 247, 253, 253, 268, 268, 284, 290, 290, 321, 369, 374, 374, 378, 380, 380, 464, 504, 504, 508, 517, 517, 584, 584, 717]}}, "density_of_states": {"bin_width_cm-1": 40, "percent_of_modes": [0, 2, 10, 15, 9, 8, 11, 8, 8, 6, 2, 2, 8, 4, 3, 2, 1, 1], "percent_imaginary": 1.7}, "mean_frequency_cm-1": null, "zero_point_energy_meV_per_atom": null, "vibrational_entropy_J_per_K_mol_atoms": null, "isochoric_heat_capacity_J_per_K_mol_atoms": null}, "structure": {"cell": {"a": 5.45, "c": 6.689}, "sites": [["Sr", "1a", 0, 0, 0], ["Sr", "2d", "1/3", "2/3", 0.3311], ["Mn", "2d", "1/3", "2/3", 0.8385], ["Rh", "1b", 0, 0, 0.5], ["O", "3e", 0.5, 0, 0], ["O", "6i", 0.1699, 0.8301, 0.6702]], "relaxed_in": "r²SCAN+U (U = 1.7 eV on Mn)", "starting_structure": "a calculated one from the Alexandria database"}, "ground_state": {"method": "r²SCAN+U", "program": "our DFT code", "energy_above_hull_meV_per_atom": 56, "magnetic_order": "ferromagnetic"}, "notes_on_the_results": {"notes": ["The imaginary modes weren't calculated again with more k-points, although too few can make one where the bands are steep.", "There are imaginary modes at 2 of the 4 wavevectors that were calculated. The lowest calculated mode is 114i cm⁻¹ at A. It has 100% of its kinetic energy on O. O moves furthest. So the crystal, as calculated, would distort at 0 K, unless zero-point motion prevents it. Heat can make such a structure stable, which harmonic phonons can't show.", "The sums over the modes don't count as values, since they need every mode to be real. With every imaginary mode, which is 1.7% of all, taken as a real one of the same size, the sums over the zone give a mean frequency of 285 cm⁻¹, a zero-point energy of 52.9 meV per atom, and at 298 K an entropy of 23.6 and a heat capacity of 20.8 J/(K·mol of atoms). The lowest gap in the spectrum runs from 413 to 450 cm⁻¹.", "It's calculated as a metal, without LO–TO splitting, so if the real crystal has a gap, the top of each band of modes may be too low.", "The forces are those of its calculated ferromagnetic order at 0 K.", "The remaining notes are on the crystal's structure and ground state.", "The crystal comes out as a metal with its U, which suits insulators: a U favours moments, and an order of charges or orbitals that would open a gap can be missed.", "The ground state leaves out spin–orbit coupling, which is strong on Rh, and can change or remove the moments, and with them the order and any gap."]}, "run_times": {"this_property": ["Our DFT code, r²SCAN+U single point, 57 runs (spin-polarised): from 8 s (15 atoms, 288 k-points) to 3.1 min (30 atoms, 144 k-points) on 16 vCPUs, summing to 74 min.", "phonopy, phonon spectrum and thermal properties from given force constants (15 atoms): 2 s on 4 vCPUs (Intel Xeon).", "phonopy, phonon density of states from given force constants (15 atoms): 2 s on 4 vCPUs (Intel Xeon).", "phonopy, phonon dispersion from given force constants (15 atoms): 2 s on 4 vCPUs (Intel Xeon).", "Together these used 20 vCPU-hours."]}}